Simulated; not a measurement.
{"formula": "Fe4As5O13", "space_group": "P-1", "property": "band gap", "method": {"name": "HSE06, without phonons or spin–orbit coupling", "program": "dft", "known_error": "In our tests on 44 magnetic insulators of 3d metals, HSE06 missed the measured gap, mostly an edge of absorption, by 0.7 eV on average, and was usually too wide."}, "notes": ["The least direct gap is taken within one spin.", "Coordinates of k are in the reciprocal axes of the conventional cell.", "The remaining notes are on the crystal's structure and ground state.", "r²SCAN+U can choose the wrong magnetic order, or give one to a crystal that really has none."], "caution": "The crystal's structure or ground state is in some doubt; see the notes after the results.", "values": {"band_gap_eV": 1.61, "gap_type": "indirect, but nearly direct", "valence_top_at": "Γ", "conduction_bottom_at": "zone-boundary point k = (0.5, 0, −0.5)", "least_direct_gap_eV": 1.63, "least_direct_gap_at": "zone-boundary point k = (0, 0.5, 0)", "sizes_of_the_largest_moments_within_atomic_spheres_μB": {"Fe": 4.03, "O": 0.15}}, "structure": {"cell": {"a": 9.02, "b": 9.176, "c": 9.186, "alpha": 94.13, "beta": 115.95, "gamma": 112.76}, "sites": [["Fe", "1a", 0, 0, 0], ["Fe", "1b", 0, 0, 0.5], ["Fe", "2i", 0.2669, 0.2016, 0.3827], ["Fe", "2i", 0.3494, 0.3835, 0.8035], ["Fe", "2i", 0.4687, 0.218, 0.106], ["As", "2i", 0.1008, 0.7962, 0.3008], ["As", "2i", 0.161, 0.838, 0.8317], ["As", "2i", 0.2138, 0.4303, 0.0968], ["As", "2i", 0.2962, 0.5506, 0.5399], ["As", "2i", 0.4681, 0.0965, 0.7384], ["O", "2i", 0.0052, 0.1493, 0.3546], ["O", "2i", 0.0186, 0.3665, 0.8914], ["O", "2i", 0.0936, 0.2059, 0.6855], ["O", "2i", 0.14, 0.9697, 0.222], ["O", "2i", 0.1435, 0.2388, 0.148], ["O", "2i", 0.2186, 0.0207, 0.9709], ["O", "2i", 0.2632, 0.0658, 0.5515], ["O", "2i", 0.2922, 0.5656, 0.734], ["O", "2i", 0.3659, 0.9177, 0.8007], ["O", "2i", 0.3724, 0.4105, 0.0378], ["O", "2i", 0.376, 0.3964, 0.5819], ["O", "2i", 0.4739, 0.2441, 0.8762], ["O", "2i", 0.4908, 0.2651, 0.371]], "relaxed_in": "r²SCAN+U (U = 2.5 eV on Fe)", "starting_structure": "a calculated one from the Materials Project"}, "ground_state": {"method": "r²SCAN+U", "program": "dft", "energy_above_hull_meV_per_atom": 0, "band_gap_eV": 1.18, "magnetic_order": "ferrimagnetic", "kind_of_order_is_decided_in_this_method": false}, "notes_on_the_results": {"notes": ["Both edges belong to the minority spin.", "The remaining notes are on the crystal's structure and ground state.", "The crystal's relaxation began in space group P1 with 44 atoms in the primitive cell, and ended within 0.03 Å of the higher symmetry of space group P-1.", "The magnetic order is undecided, since the lowest states are too close to rank with confidence."]}, "run_times": {"this_property": ["HSE06 single point with band energies, 2 runs (44 atoms, 18 k-points, bands at 6 k-points, spin-polarised): 1.8 to 4.2 min each on 32 vCPUs.", "PBEsol+U single point, 2 runs (44 atoms, 8 k-points, spin-polarised): 76 to 96 s each on 4 vCPUs (Intel Xeon).", "PBEsol+U search for the lowest filling of the orbitals (44 atoms, 8 k-points, spin-polarised, light settings): 6.5 min on 4 vCPUs (Intel Xeon).", "Together these used 3.8 vCPU-hours."]}}